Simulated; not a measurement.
{"formula": "Sc3MgC", "space_group": "Pmmm", "property": "Bader charges", "method": {"name": "r²SCAN, with Bader's analysis of the density", "program": "our DFT code", "known_error": "In our tests on over 100 crystals, our DFT code's and VASP's mean charges of an element differed by 0.01 e in the median, and by about 0.3 e at most, in perchlorates, where our DFT code's match a calculation with all the electrons."}, "notes": ["Sites are numbered by element in the order of the structure's list, and are given only where an element's atoms differ by 0.05 e or more.", "A Bader charge is not an oxidation state: in a salt it's usually smaller, and in an alloy it also counts how the atoms share the space.", "Our own script averages the atoms' charges, and gives any maximum of the density on a bond between two like atoms of a non-metal or metalloid to those atoms.", "Electrons between the atoms, as in an electride, count as an atom's unless the density has a maximum there.", "The remaining notes are on the crystal's structure and ground state.", "r²SCAN can give a metal moments that are too large, or that the real one lacks, and can choose the wrong order."], "structure": {"cell": {"a": 3.306, "b": 4.591, "c": 6.613}, "sites": [["Sc", "1a", 0, 0, 0], ["Sc", "2t", 0.5, 0.5, 0.2342], ["Mg", "1c", 0, 0, 0.5], ["C", "1e", 0, 0.5, 0]], "relaxed_in": "r²SCAN", "starting_structure": "a calculated one from the Alexandria database"}, "values": {"mean_charges_e": {"Sc": 1.17, "Mg": -1.03, "C": -2.49}, "charges_of_unlike_sites_e": {"Sc1": 0.84, "Sc2": 1.34}, "mean_basin_volumes_Å3": {"Sc": 15.9, "Mg": 33.2, "C": 19.5}}, "ground_state": {"method": "r²SCAN", "program": "our DFT code", "energy_above_hull_meV_per_atom": 29, "magnetic_order": "antiferromagnetic"}, "notes_on_the_results": {"notes": ["The remaining notes are on the crystal's structure and ground state.", "The crystal lies 29 meV per atom above another structure of this formula, one from OQMD in space group Pm-3m."]}, "run_times": {"this_property": ["Our DFT code, r²SCAN single point with Bader charges (10 atoms, 432 k-points, spin-polarised): 20 s on 16 vCPUs (AMD EPYC)."]}}